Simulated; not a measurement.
{"material": "amorphous SiO₂/largely crystalline HfO₂ with an oxide layer of 50% Mo and 50% Ta", "family": "dipole layers between amorphous silica and largely crystalline hafnia", "design": {"dopant": "Mo", "codopant": "Ta", "share": 50}, "added_cations_1e14_per_cm2": {"Mo": 3.63, "Ta": 3.63}, "method": "Learned potentials made this structure. NEP89 quenched the two films, and PET-MAD relaxed them, and then, with every mass set to 25 u, melted the middle of the stack at 5000 K, held it at 3200 K for 4.5 ps, cooled it to 1400 K in 9 ps and then to 100 K, and relaxed it. r²SCAN at 500 eV (PAW, Γ point, dipole correction) then relaxed it for up to 12 steps, towards 0.12 eV/Å. Atoms tagged 0 stayed where the potentials put them, and those tagged 2 moved as one body. The undoped stacks' and crystalline oxides' values were calculated beforehand in the DFT code, with the same PAW files. A threshold shift is the vacuum step of a blank, which is the same stack with a layer of HfO₂, less this stack's.", "check_against_measurements": "This method missed its check: for six elements, differences between mean shifts were 0.32 V off, where 0.25 was allowed and predicting no change gives 0.44. That supports a large change's direction, and not its size. The other quantities are unchecked. No measured shift was compared for Mo.", "limits": "There is no silicon channel, gate metal or fixed charge, and the layer was put at the interface by hand. The potentials have no explicit long-range electrostatics. PET-MAD's energies favour large dipoles more than r²SCAN's do, so it probably exaggerates differences between layers. The slab's free faces can set its gap. The melt's height is fixed by an assumed volume for each oxide, which the added thickness mostly repeats.", "note": "This is one small glass. Its step scatters from glass to glass by 0.6 to 1.2 V, depending on the layer, so only the mean of many is a prediction. A state's shares are as the DFT code divides it among the atoms, and another division would give other shares.", "zero_of_the_shifts": "The blank only adds HfO₂ to HfO₂, which should shift nothing, yet its vacuum step lies 0.26 ± 0.05 V from that of the stack with no layer, for an unknown cause. So the zero of these shifts is unsure by about that much, and those from the blank were mostly more negative than the measured ones.", "threshold_shift_of_all_cells_V": {"mean": -0.344, "standard_error": 0.074, "cells": 125, "mean_from_the_stack_with_no_layer": -0.078}, "r2SCAN": {"vacuum_step_hafnia_less_silica_eV": -0.576, "slab_gap_eV": 1.671, "highest_filled_state_shares": {"Si": 0.0, "O": 0.95, "Hf": 0.05, "Ta": 0.0, "Mo": 0.0}, "lowest_empty_state_shares": {"Si": 0.0, "O": 0.34, "Hf": 0.05, "Ta": 0.0, "Mo": 0.61}, "threshold_shift_V": -0.842, "largest_force_left_eV_per_angstrom": 0.066, "dopants": {"Mo": {"effective_coordination_number": 4.5, "oxygen_bond_angstrom": 1.818, "share_of_its_oxygens_on_Si": 0.05, "share_of_its_oxygens_on_Hf": 0.63}, "Ta": {"effective_coordination_number": 5.12, "oxygen_bond_angstrom": 1.95, "share_of_its_oxygens_on_Si": 0.33, "share_of_its_oxygens_on_Hf": 0.28}}, "Si_O_Si_bridges": 44, "oxygens_on_one_Si": 8, "O_O_bonds": 0}, "structure_from_the_learned_potentials": {"cell_angstrom": [10.5, 10.5, 30.0], "elements": "Si O O Si Si Si Si O O Si Si O Si O O O O O O Si O O Si O O O O Si O Si O Si O O O O O O Si O O O Si O Si O Si Si O Si O Si Si O O Si O O O O O O O Si O Si O O O O O O O O O Hf Hf Hf O O O Hf O Hf O Hf O Hf Hf Hf O O O Hf O O Hf Hf O O Hf Hf O O O Hf O O Hf O O Hf O O O O O Hf Hf O O Hf O O Hf O O Hf Hf O O O O O O O O O O O Hf O O O Ta Ta O O O O O O Mo Mo O O O Mo O O O O O O O Ta Mo O O O O O O Ta", "tags": "000110000011010101110110011001011111011101001111100011011110010010101010121212222212222122112112112121211122111211212122112212222111211211211122111111111111111111111111111111", "positions_angstrom": [[0.76, 0.581, 5.742], [4.452, 4.374, 7.907], [8.65, 3.185, 6.63], [3.361, 3.238, 12.042], [9.653, 5.305, 10.133], [4.683, 7.5, 6.441], [5.706, 1.906, 5.834], [0.191, 9.733, 6.448], [2.17, 0.05, 5.089], [8.631, 1.666, 6.041], [5.937, 8.429, 9.775], [4.585, 7.596, 10.134], [9.533, 9.768, 7.591], [0.908, 5.062, 13.636], [4.379, 6.017, 5.828], [0.047, 4.508, 11.195], [1.183, 1.844, 6.667], [1.694, 0.52, 10.756], [8.194, 5.551, 10.749], [0.442, 3.881, 12.626], [5.341, 3.475, 5.569], [5.648, 9.868, 8.966], [4.615, 5.609, 12.8], [3.704, 10.429, 7.344], [3.813, 7.754, 7.797], [4.228, 9.95, 11.356], [10.259, 6.769, 9.743], [9.352, 4.511, 7.234], [2.787, 3.875, 5.931], [1.735, 6.377, 13.162], [4.206, 8.718, 5.45], [7.309, 5.103, 12.011], [10.356, 10.194, 8.919], [5.771, 5.521, 11.669], [9.787, 2.882, 13.135], [6.722, 0.892, 11.749], [7.197, 1.58, 5.291], [6.526, 8.858, 11.251], [3.254, 4.299, 9.049], [5.501, 10.044, 13.59], [8.646, 0.603, 7.284], [3.637, 3.796, 10.538], [1.56, 3.396, 6.878], [2.054, 3.38, 8.423], [3.268, 7.332, 9.255], [1.799, 3.076, 12.356], [0.637, 7.785, 10.659], [3.293, 0.695, 10.929], [1.997, 8.174, 9.841], [7.62, 7.162, 7.59], [9.89, 1.242, 5.048], [4.726, 0.668, 8.374], [5.76, 10.1, 11.961], [3.774, 1.684, 12.123], [8.622, 8.436, 7.586], [0.15, 0.063, 10.45], [6.964, 7.351, 9.087], [3.891, 1.325, 9.556], [4.231, 4.05, 13.132], [9.582, 4.357, 8.83], [0.354, 4.46, 6.599], [10.396, 9.141, 11.165], [4.675, 0.869, 5.114], [4.265, 4.461, 6.283], [9.558, 1.144, 11.022], [3.661, 10.243, 5.719], [2.727, 5.815, 9.241], [8.454, 5.859, 7.005], [0.825, 7.076, 12.067], [5.608, 1.663, 7.451], [7.43, 3.449, 12.06], [6.298, 7.531, 6.702], [7.353, 3.329, 19.359], [6.552, 1.558, 24.95], [7.272, 10.247, 19.257], [5.114, 1.557, 23.424], [6.132, 1.55, 19.477], [10.37, 5.052, 23.42], [6.226, 10.306, 23.137], [8.997, 5.051, 24.888], [3.7, 6.812, 22.944], [10.364, 1.556, 23.421], [4.549, 7.171, 19.174], [5.112, 8.558, 23.429], [3.698, 10.31, 22.941], [7.699, 10.305, 24.522], [8.958, 3.297, 22.936], [3.169, 6.672, 20.68], [7.702, 6.804, 24.522], [7.703, 3.302, 24.52], [2.381, 8.605, 20.806], [8.618, 6.57, 16.311], [3.741, 8.562, 24.902], [6.16, 4.914, 19.788], [7.577, 8.552, 21.148], [8.952, 6.807, 22.937], [3.547, 10.29, 20.812], [8.625, 10.28, 20.804], [1.3, 8.557, 24.949], [2.06, 2.9, 19.24], [2.449, 6.807, 24.526], [8.732, 3.337, 20.825], [6.235, 3.305, 23.128], [10.169, 1.57, 21.333], [10.103, 0.147, 19.339], [3.462, 3.257, 20.874], [0.986, 3.304, 23.129], [6.558, 5.053, 24.949], [0.93, 4.794, 19.44], [4.798, 10.319, 19.278], [5.666, 4.923, 17.819], [2.451, 3.304, 24.523], [6.709, 4.494, 15.439], [2.202, 4.859, 21.078], [0.978, 6.806, 23.136], [4.876, 8.661, 21.31], [0.976, 10.308, 23.135], [8.682, 6.775, 20.752], [2.447, 10.308, 24.526], [8.993, 8.557, 24.892], [7.61, 5.034, 21.232], [6.091, 8.608, 19.714], [3.742, 1.557, 24.898], [3.708, 3.303, 22.94], [1.736, 8.628, 15.774], [6.227, 6.808, 23.138], [1.306, 5.054, 24.949], [10.363, 8.557, 23.422], [5.118, 5.054, 23.425], [8.329, 0.678, 13.864], [7.62, 8.299, 14.595], [10.147, 8.686, 21.257], [8.949, 10.307, 22.935], [4.729, 5.135, 21.243], [4.824, 1.486, 21.283], [6.553, 8.556, 24.952], [0.617, 5.556, 17.274], [3.096, 7.728, 16.863], [1.3, 1.56, 24.95], [7.624, 1.54, 21.029], [0.739, 8.785, 19.536], [1.987, 0.077, 19.226], [3.746, 5.056, 24.894], [8.992, 1.551, 24.894], [8.352, 1.824, 12.319], [6.841, 6.441, 15.062], [8.452, 10.148, 16.54], [7.012, 6.77, 19.492], [0.474, 8.278, 17.333], [2.202, 1.499, 21.25], [10.2, 2.972, 19.325], [10.407, 9.284, 14.803], [9.812, 6.687, 17.607], [4.557, 0.288, 15.006], [5.754, 6.997, 16.47], [7.756, 5.789, 13.39], [5.34, 10.152, 16.331], [8.689, 9.702, 14.947], [4.84, 3.219, 19.526], [10.141, 4.975, 21.216], [9.335, 5.514, 18.967], [9.324, 7.926, 19.026], [5.966, 2.154, 17.451], [2.948, 5.388, 18.743], [4.672, 2.056, 15.135], [5.408, 3.596, 16.437], [0.899, 1.525, 19.89], [5.215, 6.453, 14.024], [2.832, 10.246, 15.147], [3.812, 4.684, 16.229], [1.935, 7.29, 14.445], [1.177, 6.815, 19.693], [3.162, 6.198, 12.388], [4.06, 6.216, 17.427]]}, "structure_after_r2SCAN": {"cell_angstrom": [10.5, 10.5, 30.0], "elements": "Si O O Si Si Si Si O O Si Si O Si O O O O O O Si O O Si O O O O Si O Si O Si O O O O O O Si O O O Si O Si O Si Si O Si O Si Si O O Si O O O O O O O Si O Si O O O O O O O O O Hf Hf Hf O O O Hf O Hf O Hf O Hf Hf Hf O O O Hf O O Hf Hf O O Hf Hf O O O Hf O O Hf O O Hf O O O O O Hf Hf O O Hf O O Hf O O Hf Hf O O O O O O O O O O O Hf O O O Ta Ta O O O O O O Mo Mo O O O Mo O O O O O O O Ta Mo O O O O O O Ta", "tags": "000110000011010101110110011001011111011101001111100011011110010010101010121212222212222122112112112121211122111211212122112212222111211211211122111111111111111111111111111111", "positions_angstrom": [[0.76, 0.581, 5.742], [4.452, 4.374, 7.907], [8.65, 3.185, 6.63], [3.447, 3.213, 12.036], [9.655, 5.254, 10.176], [4.683, 7.5, 6.441], [5.706, 1.906, 5.834], [0.191, 9.733, 6.448], [2.17, 0.05, 5.089], [8.631, 1.666, 6.041], [5.956, 8.433, 9.783], [4.612, 7.58, 10.141], [9.533, 9.768, 7.591], [0.992, 5.02, 13.672], [4.379, 6.017, 5.828], [0.022, 4.44, 11.245], [1.183, 1.844, 6.667], [1.729, 0.442, 10.78], [8.206, 5.501, 10.815], [0.514, 3.844, 12.662], [5.341, 3.475, 5.569], [5.655, 9.864, 8.96], [4.771, 5.503, 13.07], [3.704, 10.429, 7.344], [3.813, 7.754, 7.797], [4.29, 9.921, 11.398], [10.297, 6.707, 9.815], [9.352, 4.511, 7.234], [2.787, 3.875, 5.931], [1.836, 6.356, 13.29], [4.206, 8.718, 5.45], [7.425, 5.038, 12.148], [10.323, 10.167, 8.951], [5.882, 5.489, 11.889], [9.923, 2.794, 13.221], [6.783, 0.837, 11.92], [7.197, 1.58, 5.291], [6.575, 8.844, 11.246], [3.271, 4.283, 9.062], [5.553, 9.856, 13.657], [8.646, 0.603, 7.284], [3.727, 3.792, 10.534], [1.56, 3.396, 6.878], [2.054, 3.38, 8.423], [3.298, 7.316, 9.258], [1.877, 3.097, 12.298], [0.718, 7.717, 10.688], [3.329, 0.644, 10.957], [2.019, 8.161, 9.805], [7.62, 7.162, 7.59], [9.89, 1.242, 5.048], [4.726, 0.668, 8.374], [5.813, 10.041, 12.037], [3.817, 1.652, 12.119], [8.622, 8.436, 7.586], [0.18, -0.014, 10.488], [6.972, 7.344, 9.086], [3.89, 1.288, 9.569], [4.305, 3.939, 13.19], [9.582, 4.357, 8.83], [0.354, 4.46, 6.599], [10.458, 9.056, 11.198], [4.675, 0.869, 5.114], [4.265, 4.461, 6.283], [9.604, 1.052, 11.118], [3.661, 10.243, 5.719], [2.752, 5.8, 9.273], [8.454, 5.859, 7.005], [1.072, 6.998, 12.052], [5.608, 1.663, 7.451], [7.553, 3.383, 12.193], [6.298, 7.531, 6.702], [7.675, 3.106, 19.636], [6.834, 1.344, 25.236], [7.572, 10.028, 19.551], [5.395, 1.343, 23.711], [6.438, 1.328, 19.779], [10.651, 4.838, 23.706], [6.508, 10.092, 23.424], [9.278, 4.837, 25.175], [3.982, 6.598, 23.231], [10.646, 1.343, 23.708], [4.812, 7.028, 19.365], [5.393, 8.344, 23.716], [3.98, 10.096, 23.228], [7.981, 10.092, 24.808], [9.24, 3.083, 23.223], [3.486, 6.485, 20.935], [7.984, 6.591, 24.809], [7.984, 3.088, 24.806], [2.666, 8.401, 21.088], [8.937, 6.366, 16.565], [4.022, 8.348, 25.188], [6.48, 4.684, 20.065], [7.861, 8.326, 21.43], [9.234, 6.593, 23.224], [3.841, 10.075, 21.093], [8.914, 10.057, 21.099], [1.582, 8.343, 25.236], [2.369, 2.704, 19.552], [2.731, 6.593, 24.813], [9.041, 3.119, 21.108], [6.517, 3.091, 23.415], [10.466, 1.358, 21.619], [10.397, -0.07, 19.658], [3.767, 3.076, 21.153], [1.267, 3.091, 23.416], [6.839, 4.839, 25.236], [1.231, 4.591, 19.721], [5.092, 10.108, 19.561], [6.002, 4.716, 18.085], [2.733, 3.091, 24.81], [7.117, 4.307, 15.719], [2.513, 4.682, 21.346], [1.26, 6.593, 23.422], [5.151, 8.42, 21.576], [1.258, 10.094, 23.422], [8.972, 6.562, 21.04], [2.729, 10.094, 24.812], [9.274, 8.343, 25.179], [7.91, 4.812, 21.514], [6.385, 8.389, 19.989], [4.024, 1.343, 25.185], [3.989, 3.089, 23.227], [1.978, 8.476, 16.043], [6.509, 6.594, 23.425], [1.587, 4.84, 25.236], [10.645, 8.344, 23.708], [5.4, 4.84, 23.712], [8.496, 0.557, 13.984], [7.947, 8.15, 14.867], [10.426, 8.441, 21.541], [9.23, 10.094, 23.222], [5.032, 4.941, 21.509], [5.109, 1.276, 21.558], [6.834, 8.342, 25.239], [0.921, 5.332, 17.568], [3.373, 7.366, 16.878], [1.581, 1.346, 25.237], [7.911, 1.325, 21.318], [1.029, 8.576, 19.827], [2.282, -0.117, 19.51], [4.027, 4.842, 25.181], [9.274, 1.338, 25.181], [8.456, 1.74, 12.46], [7.169, 6.242, 15.307], [8.537, 10.187, 16.714], [7.294, 6.551, 19.776], [0.811, 8.071, 17.631], [2.486, 1.294, 21.549], [10.507, 2.749, 19.62], [10.64, 9.35, 15.193], [10.115, 6.463, 17.89], [4.855, 0.098, 15.216], [6.103, 6.785, 16.725], [7.956, 5.683, 13.523], [5.753, 9.907, 16.438], [8.898, 9.652, 15.173], [5.159, 3.015, 19.81], [10.441, 4.774, 21.492], [9.615, 5.301, 19.241], [9.624, 7.706, 19.297], [6.278, 1.935, 17.732], [3.278, 5.182, 18.994], [5.08, 1.855, 15.338], [5.798, 3.385, 16.704], [1.206, 1.317, 20.192], [5.468, 6.16, 14.355], [3.14, 10.09, 15.512], [4.173, 4.4, 16.488], [1.82, 7.294, 14.573], [1.498, 6.607, 19.957], [3.362, 6.226, 12.743], [4.375, 5.973, 17.66]]}, "run_times": ["melt and quench of 2 cells with the learned potential PET-MAD, 64 runs (174 atoms): 3,138 to 5,772 s each on 4 vCPUs (AMD EPYC, Intel Xeon).", "r²SCAN relaxation, 128 runs (174 atoms): 139 to 947 s each on 16 vCPUs (AMD EPYC, Intel Xeon).", "HSE06 single point, 4 runs (174 atoms): 534 to 1,585 s each on 16 vCPUs (AMD EPYC, Intel Xeon)."]}